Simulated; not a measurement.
{"formula": "Cs2CaH4", "space_group": "I4/mmm", "property": "electric field gradients and quadrupole couplings", "method": {"name": "r²SCAN", "program": "dft", "known_error": "In our tests on 74 crystals, 83 quadrupole couplings of various elements lay typically 10% from the measured ones, and within 25% four times in five, though small ones can be far off."}, "notes": ["The gradients are for atoms at rest. Vzz is the tensor's principal value of largest size. A coupling is the size of eQVzz/h, for the isotope's tabulated quadrupole moment Q (Stone, IAEA, INDC(NDS)-0833, 2021). A site's number counts its element's sites in the structure's order.", "Our tests had no ²H.", "The remaining notes are on the crystal's structure and ground state.", "The gap in r²SCAN is typically 20 to 30% too narrow, by our tests."], "values": {"sites": {"Cs": {"Vzz_1e21_V_per_m2": -0.194, "asymmetry": 0.0, "isotope": "133Cs", "quadrupole_coupling_size_MHz": 0.016, "highest_NQR_line_MHz": 0.003}, "Ca": {"Vzz_1e21_V_per_m2": -0.94, "asymmetry": 0.0, "Vzz_axis": "along c (towards a neighbouring H)", "isotope": "43Ca", "quadrupole_coupling_size_MHz": 0.925, "highest_NQR_line_MHz": 0.198}, "H1": {"Vzz_1e21_V_per_m2": 0.37, "asymmetry": 0.01, "isotope": "2H", "quadrupole_coupling_size_MHz": 0.025, "highest_NQR_line_MHz": 0.019}, "H2": {"Vzz_1e21_V_per_m2": 0.181, "asymmetry": 0.0, "isotope": "2H", "quadrupole_coupling_size_MHz": 0.013, "highest_NQR_line_MHz": 0.009}}}, "structure": {"cell": {"a": 4.59, "c": 15.526}, "sites": [["Cs", "4e", 0, 0, 0.352], ["Ca", "2a", 0, 0, 0], ["H", "4c", 0, 0.5, 0], ["H", "4e", 0, 0, 0.1481]], "relaxed_in": "r²SCAN", "starting_structure": "a calculated one from the Materials Project"}, "ground_state": {"method": "r²SCAN", "program": "dft", "energy_above_hull_meV_per_atom": 0, "magnetic_order": "none"}, "run_times": {"this_property": ["r²SCAN single point with electric field gradients (7 atoms, 243 k-points): 4 s on 4 vCPUs (AMD EPYC)."]}}